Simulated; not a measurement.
{"formula": "C4H6BF4LiO2", "space_group": "P2_12_12_1", "property": "band gap", "method": {"name": "HSE06, without phonons or spin–orbit coupling, but for the values that name the coupling", "program": "dft"}, "notes": ["HSE06's band edges were sought on its k-mesh, at points where the ground state's bands lie at or near their edges, and where its own levels pointed to a narrower gap. So a place that symmetry doesn't fix is usually taken from those bands, and is only rough.", "Coordinates of k are in the reciprocal axes of the conventional cell."], "structure": {"cell": {"a": 4.941, "b": 9.708, "c": 14.284}, "sites": [["Li", "4a", 0.0743, 0.0991, 0.0636], ["H", "4a", 0.1, 0.4896, 0.0781], ["H", "4a", 0.1111, 0.3255, 0.275], ["H", "4a", 0.1755, 0.9063, 0.8953], ["H", "4a", 0.1793, 0.6634, 0.8745], ["H", "4a", 0.236, 0.5516, 0.1861], ["H", "4a", 0.2348, 0.0844, 0.2758], ["B", "4a", 0.0778, 0.251, 0.8704], ["C", "4a", 0.0992, 0.8078, 0.0978], ["C", "4a", 0.104, 0.5756, 0.127], ["C", "4a", 0.1483, 0.2824, 0.3444], ["C", "4a", 0.1763, 0.1258, 0.3437], ["O", "4a", 0.1891, 0.9174, 0.0699], ["O", "4a", 0.2282, 0.6912, 0.0779], ["F", "4a", 0.1338, 0.1527, 0.9405], ["F", "4a", 0.1526, 0.2025, 0.7841], ["F", "4a", 0.202, 0.7796, 0.6276], ["F", "4a", 0.2789, 0.6271, 0.3926]], "relaxed_in": "r²SCAN+rVV10", "starting_structure": "a measured one from the Crystallography Open Database"}, "values": {"band_gap_eV": 7.47, "gap_type": "indirect, but nearly direct", "valence_top_at": "zone-boundary point k = (0, 0, 0.5)", "conduction_bottom_at": "near k = (0.39, 0, 0)", "least_direct_gap_eV": 7.49, "least_direct_gap_at": "near k = (0.36, 0, 0)", "band_gap_with_spin_orbit_eV": 7.47}, "ground_state": {"method": "r²SCAN+rVV10", "program": "dft", "energy_above_hull_meV_per_atom": 111, "band_gap_eV": 6.11, "magnetic_order": "none"}, "notes_on_the_results": {"notes": ["Spin–orbit coupling doesn't change the gap in r²SCAN on this structure, and so is taken not to change HSE06's.", "The remaining notes are on the crystal's structure and ground state.", "Its volume ends 7% smaller than in the measured structure from which it began. The calculation leaves out thermal and zero-point expansion."], "on_the_method": {"known_error": "In our tests on 19 crystals other than halides to which it gave over 6 eV, HSE06 missed the measured gap, mostly an edge of absorption, by 0.65 eV on average, and was usually too narrow."}}, "run_times": {"this_property": ["HSE06 single point with band energies (72 atoms, 8 k-points, bands at 7 k-points): 37 s on 32 vCPUs (AMD EPYC).", "r²SCAN single point, 2 runs (72 atoms): 14 s (16 k-points) and 27 s (60 k-points) on 16 vCPUs (AMD EPYC).", "r²SCAN single point with band energies, 2 runs (72 atoms, 16 k-points): 33 s (bands at 38 k-points) and 34 s (bands at 33 k-points) on 16 vCPUs (AMD EPYC).", "r²SCAN+SOC single point with band energies (72 atoms, 16 k-points, with a search for the band edges over many further k-points): 4.4 min on 16 vCPUs (AMD EPYC).", "Together these used 2.0 vCPU-hours.", "Of these, the runs added for a study of the band edges with spin–orbit coupling (methods run: r²SCAN, r²SCAN+SOC) used 99 vCPU-minutes.", "A calculation may also rest on runs that weren't added for it."]}}